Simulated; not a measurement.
{"property": "adsorption energy", "adsorbate": "BuNH2", "adsorbate_name": "butylamine", "adsorbate_formula": "C4H11N", "surface": "bare Cu₂O(111)", "series": ["Adsorption of ammonia and the primary amines, RNH2, on bare Cu₂O(111), changing the group R", "Adsorption of butyl compounds, BuX, on bare Cu₂O(111), changing the head group X", "Adsorption of BuNH2 on bare oxides, changing the oxide"], "definition": "The energy of the slab with one adsorbate, less those of the relaxed clean slab and the free adsorbate, so that a negative one means binding. It has no zero-point, thermal or spin–orbit term.", "method": "Plane-wave PAW DFT, with a dipole correction and Gaussian smearing of 0.01 eV, extrapolated to none. r²SCAN+rVV10 relaxed the slabs at a cutoff of 570 eV with the Γ point. rev-vdW-DF2, RPBE-D3, HSE06-D3 and ωB97M-V are self-consistent single points on those structures, at 510 eV (570 for ωB97M-V). D3 is the dftd3 library's, with zero damping for RPBE and Becke–Johnson damping for HSE06. The free adsorbate is in a box, at Γ, relaxed from a conformer that the learned potential OrbMol chose. The DFT code's cutoffs are the middle of a smooth edge, and its single points have its search for lower electronic states. The slab's runs have no spin, and that with the adsorbate was tested for a magnetic state.", "slab": "The slab was cut from the bulk crystal, with 4 trilayers, of which the lowest 2 are held. Its back is bare and relaxed. Its cell has 32 O and 64 Cu, and one adsorbate on one side, which is 0.81 per nm².", "search": "The learned potential PET-MAD with D3 and another learned potential proposed poses from 240 starts and 48 further moves. DFT took a few steps in 10 trials, and went on to relax 4. The search was for the whole molecule, and didn't look for its reactions, whose products may lie much lower. Starts were put in contact, so a barrier may lie between the gas and a structure here.", "known_errors": "Against 25 measured energies of small molecules on bare MgO, TiO₂ and ZnO, r²SCAN+rVV10 passed our check. It missed them by 0.12 eV on average (20% of their mean), always binding too strongly, and changes between like cases by 0.08 eV (23%). The other methods' errors in the energies were 9% in rev-vdW-DF2, 17% in RPBE-D3, 24% in HSE06-D3 and 19% in ωB97M-V. In 76 adsorptions of molecules on silicon and, less often, its oxide and nitride, mostly weak ones, the mean differences from our values corrected to CCSD(T) were 8% (0.05 eV) for r²SCAN+rVV10, 10% for rev-vdW-DF2, 12% for ωB97M-V, 15% for RPBE-D3 and 17% for HSE06-D3. In 70 random cases, two searches that were at least as thorough as this one differed by over 0.05 eV in five (by up to 1.2 eV, or about 50%), and in a sixth only one of them found a minimum with the molecule whole. So a lower structure is missed in a few per cent or more. In 25 cases, 1.3 to 2 times the area moved the energy by 0.02 eV on average (1%), and 0.19 at most. In 27 cases on nine crystalline faces, a slab half as thick again moved it by 0.01 eV on average (1%) and 0.08 at most, but on rutile TiO₂(110) the thickness moved it by up to 0.3 eV (12%).", "notes": ["This is the stoichiometric face, whose singly bonded Cu have sunk sideways, 1.6 Å from their sites, and move easily. A face without them may be more stable, and wasn't tried.", "Relaxed again without the adsorbate, the slab ended 0.11 eV below its first form in r²SCAN+rVV10, and the energies count from that lower one. The search was then made again on the lowered slab, and its counts are of that second one."], "adsorption_energy_eV": {"r²SCAN+rVV10": -2.07, "rev-vdW-DF2": -1.87, "RPBE-D3": -2.15, "HSE06-D3": -2.19, "ωB97M-V": -2.22}, "agreement": "The 5 functionals agree on the sign. They span 0.35 eV, or 17% of r²SCAN+rVV10's value.", "log10_of_the_desorption_rate_per_s": {"about": "Only an estimate, which takes the binding energy for the barrier. Its prefactor of 1e16 per second is assumed, and could be off by two or three powers of ten. Each 0.1 eV of error in the energy is about another, and r²SCAN+rVV10 mostly binds too strongly, so the true rate is probably higher, and may lie outside the range. A reaction may come first.", "150 °C": {"r²SCAN+rVV10": -9, "range_over_the_functionals": [-10, -6]}, "300 °C": {"r²SCAN+rVV10": -2, "range_over_the_functionals": [-4, 0]}}, "in_r²SCAN+rVV10": {"geometry": {"about": "A bond here is a distance within 0.4 Å of the sum of two covalent radii, or 0.3 Å with H.", "binding": "Its N is bonded to 1 Cu of the surface.", "bonds_to_the_surface": {"adsorbate N (which had bonds to 1 C and 2 H) to surface Cu (which had bonds to 1 O)": {"ang": [1.92], "bond_index_ICOBI": [0.37]}}, "height_of_its_lowest_N_over_the_outermost_O_ang": 1.3, "its_most_changed_bonds_free_and_adsorbed_ang": {"C–N": [[1.461, 1.489]], "C–C": [[1.526, 1.513], [1.524, 1.522], [1.523, 1.523]]}, "angles_free_and_adsorbed_deg": {"at its bonded N": [[106.0, 109.8, 109.9], [106.9, 109.2, 110.6]]}, "largest_move_in_the_slab_but_for_H_ang": {"Cu": 0.84}, "shortest_distance_to_its_periodic_images_ang": 5.84}, "parts_of_the_energy_eV": {"straining_the_slab": 0.42, "straining_the_adsorbate": 0.04, "between_its_periodic_images_without_the_slab": 0.0, "joining_the_two_in_those_shapes": -2.53}, "rVV10's_term_within_the_whole_eV": -0.41, "bader_charges_e": {"net_on_the_adsorbate's_atoms": 0.13, "at_its_closest_bonds_before_and_after": {"adsorbate N (which had bonds to 1 C and 2 H)": [-1.04, -1.07], "surface Cu (which had bonds to 1 O)": [0.33, 0.54]}}, "dipole_of_the_free_adsorbate_debye": 1.37, "shift_of_the_vacuum_level_on_adsorption_eV": -0.88, "structure": {"about": "In Å, from the slab's nearest atom, with z along the outward normal.", "cell_ang": [[11.965, 0.0, 0.0], [-5.982, 10.362, 0.0], [0.0, 0.0, 30.0]], "adsorbate": ["C -4.37 0.22 3.35", "C -3.07 -0.55 3.51", "C -1.93 0.12 2.76", "C -0.64 -0.69 2.76", "N 0.37 -0.05 1.88", "H -4.28 1.25 3.70", "H -4.66 0.26 2.29", "H -5.19 -0.25 3.90", "H -2.81 -0.64 4.57", "H -3.20 -1.57 3.12", "H -1.74 1.12 3.15", "H -2.23 0.25 1.71", "H -0.25 -0.78 3.78", "H -0.82 -1.69 2.38", "H 0.51 0.92 2.18", "H 1.27 -0.52 1.97"], "nearest_atoms_of_the_slab": ["Cu 0.00 0.00 0.00", "O 2.90 -1.50 0.51", "Cu -3.56 -0.55 -0.16", "Cu -1.93 2.22 -0.02", "O -3.40 -2.21 0.57", "O -3.46 1.28 -0.49", "O -0.45 3.03 0.60", "Cu 2.93 0.17 -0.19", "Cu 1.45 -2.34 -0.20", "Cu -1.82 -2.76 -0.10", "Cu 1.13 2.58 -0.18", "Cu -4.76 2.50 -0.05", "Cu -6.08 -0.94 -0.50", "O -0.10 -3.33 -0.45", "O 2.86 2.00 -0.46", "O -0.42 0.05 -1.79", "Cu -4.91 -3.00 -0.02"]}}, "orbital_levels_from_the_vacuum_eV": {"about": "A thin slab's edges differ from a thick crystal's, and may be those of either face. An empty level within 1.2 eV of the vacuum is left out.", "r²SCAN+rVV10": {"free_adsorbate": {"highest_filled": -5.62}, "clean_slab_on_the_mesh": {"highest_filled": -5.04, "lowest_empty": -4.18}, "with_the_adsorbate_on_the_mesh": {"highest_filled": -4.16, "lowest_empty": -3.26, "shares_of_those_on_the_adsorbate": [0.0, 0.01]}}, "HSE06": {"free_adsorbate": {"highest_filled": -6.42}, "clean_slab_on_the_mesh": {"highest_filled": -5.63, "lowest_empty": -3.61}, "with_the_adsorbate_on_the_mesh": {"highest_filled": -4.81, "lowest_empty": -2.74, "shares_of_those_on_the_adsorbate": [0.0, 0.02]}}}, "runs_below": "They are those on the slab with its adsorbate, and any that ran out of memory. The references' had like inputs, and are left out with their warnings. The first steps were stopped after six on purpose, which the DFT code can call a failure.", "run_times": ["relaxations with a learned potential, and not DFT, 2 runs (112 atoms): 14 to 47 s each on one shared H100.", "search for poses with the learned potential PET-MAD-S 1.6.0 and D3, 2 runs (112 atoms): 1,089 to 1,775 s each on 16 vCPUs (AMD EPYC, Intel Xeon).", "r²SCAN+rVV10 first steps from several poses in the DFT code, 6 runs (112 atoms): 243 to 1,604 s each on 8 vCPUs (AMD EPYC, Intel Xeon).", "r²SCAN+rVV10 relaxation, 7 runs (112 atoms): 47 to 402 s each on 8 vCPUs (AMD EPYC, Intel Xeon).", "run in the DFT code that needed more memory, 4 runs: 225 to 1,552 s each on 8 vCPUs (AMD EPYC, Intel Xeon).", "r²SCAN+rVV10 single point, 3 runs (112 atoms): 146 to 271 s each on 16 vCPUs (AMD EPYC).", "rev-vdW-DF2 and RPBE single points (112 atoms): 132 s on 8 vCPUs (Intel Xeon).", "HSE06 single point (112 atoms): 710 s on 8 vCPUs (AMD EPYC).", "ωB97M-V single point (112 atoms): 1,446 s on 16 vCPUs (AMD EPYC)."]}